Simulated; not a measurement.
{"formula": "Na2MoF6", "space_group": "P4_2/mnm", "property": "magnetic ordering temperature, exchange couplings and magnons", "method": {"name": "r²SCAN+U (U = 2.7 eV on Mo) fit to collinear orders' energies, with a classical Monte Carlo", "program": "The DFT code and UppASD 6.0.2", "known_error": "On oxides and fluorides with a U it was mostly too low, and came within a quarter of the measured ordering temperature for 7 of 9 in our first test but only 1 of 11 in a second, where it gave 0.1 to 2 times the measured one, and it was far too high for a ferromagnetic iodide."}, "notes": ["These values belong to the calculated collinear order, which may well not be the real one, and another order would have others.", "The couplings are from the energies of collinear orders, with the relaxed crystal held. 10 runs were made, in cells of up to 36 atoms. The k-meshes have 24 to 75 points.", "The Curie–Weiss temperature is much rougher than an ordering temperature, and can have the wrong sign where couplings compete.", "A coupling's neighbours are the number of such pairs that an atom of its first site has, on average.", "With the same couplings, quantum spins S would have mean-field and Curie–Weiss temperatures (S + 1)/S times as large as these classical ones.", "With a U the couplings and magnons may still be too strong. Classical spins order too low, which can hide that in the temperature.", "The remaining notes are on the crystal's structure and ground state.", "The gap in r²SCAN+U may be too narrow, but a U on Mo or W can also open a gap in a crystal that is really a metal.", "r²SCAN+U can choose the wrong magnetic order, or give one to a crystal that really has none."], "caution": "The crystal's structure or ground state is in some doubt; see the notes after the results.", "structure": {"cell": {"a": 4.989, "c": 10.182}, "sites": [["Na", "4e", 0, 0, 0.3352], ["Mo", "2a", 0, 0, 0], ["F", "4f", 0.2764, 0.2764, 0], ["F", "8j", 0.3167, 0.3167, 0.3529]], "relaxed_in": "r²SCAN+U (U = 2.7 eV on Mo)", "starting_structure": "a calculated one from the Alexandria database"}, "values": {"curie_temperature_K": 0.8, "mean_field_temperature_K": 1.2, "curie_weiss_temperature_K": 1.2, "model_keeps_the_order": true, "magnon_bandwidth_meV": 0.63, "spin_wave_stiffness_meV_Å2": 1.1, "exchange_stiffness_pJ_per_m": 0.01, "mean_spins_with_what_they_induce_μB": {"Mo": 2.0}, "chief_couplings": [{"pair": "Mo–Mo", "distance_Å": 4.99, "neighbours": 4, "J_meV": 0.07}, {"pair": "Mo–Mo", "distance_Å": 6.19, "neighbours": 8, "J_meV": 0.0}, {"pair": "Mo–Mo", "distance_Å": 7.05, "neighbours": 2, "J_meV": -0.01}]}, "ground_state": {"method": "r²SCAN+U", "program": "dft", "energy_above_hull_meV_per_atom": 0, "magnetic_order": "ferromagnetic", "kind_of_order_is_decided_in_this_method": false}, "notes_on_the_results": {"notes": ["They are fitted to E = −Σ J e·e over pairs of unit vectors, so a positive J favours parallel spins. There are 3 couplings, out to 7.1 Å, which take in those of longer bonds. The fit has no separate term for one bond within that reach, at 7.05 Å, so its coupling is either missing or taken in by others. The fit misses the energies by 0.00 meV per spin, where those energies span 0.32 meV per spin.", "All of one atom's couplings add up to: Mo +0.32 meV.", "In the model this order is stable against every small turn, so no spiral, canting or other order lies lower.", "The magnons are from linear spin-wave theory without anisotropy. Their stiffness is the geometric mean of three principal values that run from 0.44 to 1.8 meV Å².", "The remaining notes are on the crystal's structure and ground state.", "The magnetic order is undecided, since the lowest states are too close to rank with confidence."]}, "run_times": {"this_property": ["r²SCAN+U single point, 2 runs (18 atoms, 75 k-points, spin-polarised): 21 to 28 s each on 4 vCPUs (Intel Xeon).", "r²SCAN+U single point, 8 runs (36 atoms, spin-polarised): from 7 s (24 k-points) to 13 s (32 k-points) on 16 vCPUs (AMD EPYC), summing to 75 s.", "UppASD, classical Heisenberg Monte Carlo temperature scan with the model's ground state and spin waves (2 spins and 14 couplings per cell, supercells of some thousands of spins): 17 s on 16 vCPUs (Intel Xeon).", "Together these used 28 vCPU-minutes."]}}